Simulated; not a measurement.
{"formula": "Cs4La3PuTe8", "space_group": "R-3m", "property": "Bader charges", "method": {"name": "r²SCAN+rVV10, with Bader's analysis of the density", "program": "our DFT code", "known_error": "In our tests on over 100 crystals, our DFT code's and VASP's mean charges of an element differed by 0.01 e in the median, and by about 0.3 e at most, in perchlorates, where our DFT code's match a calculation with all the electrons."}, "notes": ["A Bader charge is not an oxidation state: in a salt it's usually smaller, and in an alloy it also counts how the atoms share the space.", "Our own script averages the atoms' charges, and gives any maximum of the density on a bond between two like atoms of a non-metal or metalloid to those atoms.", "The values leave out spin–orbit coupling.", "The remaining notes are on the crystal's structure and ground state.", "A partly filled 5f shell has several states in r²SCAN, and a calculation can end in one that is up to 0.1 eV per atom above the lowest, with another gap and another ranking of the magnetic orders.", "With moments on an open 5f shell, the gap in r²SCAN+rVV10 was typically one to two thirds of HSE06's in our tests, both without spin–orbit coupling, which may narrow them.", "r²SCAN+rVV10 can choose the wrong magnetic order, or give one to a crystal that really has none."], "caution": "The crystal's structure or ground state is in some doubt; see the notes after the results.", "values": {"mean_charges_e": {"Cs": 0.76, "La": 1.76, "Pu": 1.64, "Te": -1.25}, "mean_basin_volumes_Å3": {"Cs": 41.1, "La": 24.0, "Pu": 24.1, "Te": 52.0}}, "structure": {"cell": {"a": 9.409, "c": 26.529}, "sites": [["Cs", "3a", 0, 0, 0], ["Cs", "9e", 0.5, 0, 0], ["La", "9d", 0.5, 0, 0.5], ["Pu", "3b", 0, 0, 0.5], ["Te", "6c", 0, 0, 0.2332], ["Te", "18h", 0.1639, 0.8361, 0.5655]], "relaxed_in": "r²SCAN+rVV10", "starting_structure": "a calculated one from the Alexandria database"}, "ground_state": {"method": "r²SCAN+rVV10", "program": "our DFT code", "energy_above_hull_meV_per_atom": 1, "magnetic_order": "ferromagnetic", "kind_of_order_is_decided_in_this_method": false}, "notes_on_the_results": {"notes": ["The remaining notes are on the crystal's structure and ground state.", "The ground state's moments on plutonium are the spins alone, without the orbital moments that spin–orbit coupling brings. The real moments on plutonium, and their order, may be quite different, or they may vanish.", "The magnetic order is undecided, since the lowest states are too close to rank with confidence."]}, "run_times": {"this_property": ["Our DFT code, r²SCAN+rVV10 single point with Bader charges (16 atoms, 60 k-points, spin-polarised): 3.8 min on 16 vCPUs (Intel Xeon)."]}}